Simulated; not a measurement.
{"formula": "Sr3Ag2Zn9", "space_group": "Immm", "property": "relaxed structure and formation energy", "method": {"name": "r²SCAN", "program": "dft", "known_error": "On alloys and other crystals with few anions or none in our tests, it missed measured formation enthalpies by 0.05 eV per atom and volumes by 1.5% on average. Its competing phases and elements may have used any of our builds. Put on one zero, their energies agreed within 0.13 meV per atom in nine of ten, but about one magnetic run in fifty ended in another state."}, "notes": ["A learned potential took the relaxation's first steps, and DFT finished it. No distortion of lower symmetry was looked for, except any that an order of spins or orbitals brings, so the crystal may be unstable against one.", "The hull is built from a list of measured and predicted phases of these elements, in the same method. Most of those were relaxed by a learned potential and then loosely by DFT, which in a few left the potential's cell as it was.", "In our tests the cohesive energies of 22 transition metals missed by 0.4 eV per atom on average, and a compound carries its elements' errors in proportion.", "The states at the Fermi level are averaged over about 0.1 eV.", "A label such as Sr1 counts that element's sites, in the structure's order.", "The formation energy is relative to fcc Sr (ferromagnetic in r²SCAN, unlike the real metal; the moments lower that metal by about 8 meV per Sr atom), fcc Ag and hcp Zn.", "Our list of phases has no other structure of this formula, so none was compared."], "values": {"formation_energy_eV_per_atom": -0.217, "energy_above_hull_meV_per_atom": 49, "cohesive_energy_eV_per_atom": 1.96, "band_gap_eV": 0.0, "states_at_fermi_level_per_eV_per_atom": 0.38, "unenhanced_sommerfeld_coefficient_mJ_per_K2_per_mol_of_atoms": 0.89, "density_g_per_cm3": 6.27, "volume_Å3_per_atom": 20.2, "magnetic_order": "none", "dimensions_of_bonding": 3, "is_polar": false, "nearest_neighbours_Å": {"Zn–Zn": 2.62, "Ag–Zn": 2.68, "Sr–Zn": 3.15}, "neighbours": {"Sr1": "12 Zn (4 at 3.17 and 8 at 3.48 Å) and 4 Ag at 3.57 Å", "Sr2": "14 Zn at 3.15 to 3.57 Å and 2 Ag at 3.31 Å", "Ag": "8 Zn (2 at 2.68, 4 at 2.86 and 2 at 2.90 Å) and 4 Sr (2 at 3.31 and 2 at 3.57 Å)", "Zn1": "4 Zn at 2.62 Å, 4 Ag at 2.90 Å and 4 Sr at 3.57 Å", "Zn2": "4 Zn (1 at 2.62, 2 at 2.65 and 1 at 2.86 Å), 2 Ag at 2.86 Å and 4 Sr (2 at 3.15, 1 at 3.17 and 1 at 3.51 Å)", "Zn3": "4 Zn (2 at 2.65, 1 at 2.71 and 1 at 2.86 Å), 1 Ag at 2.68 Å and 5 Sr (2 at 3.18, 1 at 3.27 and 2 at 3.48 Å)"}, "shortest_distances_of_other_pairs_Å": {"Ag–Ag": 3.64}, "lowest_mixture_of_other_formulas": [{"formula": "SrZn5", "space_group": "Pnma", "share_of_atoms": 0.771, "formation_energy_eV_per_atom": -0.26, "structure_is_from": "the Materials Project"}, {"formula": "SrAg2", "space_group": "Imma", "share_of_atoms": 0.171, "formation_energy_eV_per_atom": -0.287, "structure_is_from": "the Materials Project"}, {"formula": "SrAg", "space_group": "Pnma", "share_of_atoms": 0.057, "formation_energy_eV_per_atom": -0.289, "structure_is_from": "the Materials Project"}], "energy_above_that_mixture_meV_per_atom": 49}, "structure": {"cell": {"a": 4.511, "b": 9.176, "c": 13.663}, "sites": [["Sr", "2a", 0, 0, 0], ["Sr", "4i", 0, 0, 0.2974], ["Ag", "4h", 0, 0.1985, 0.5], ["Zn", "2d", 0.5, 0, 0.5], ["Zn", "8l", 0, 0.2877, 0.1283], ["Zn", "8l", 0, 0.3522, 0.333]], "relaxed_in": "r²SCAN", "before_relaxation": {"source": "a calculated one from the Alexandria database", "space_group": "Immm", "cell": {"a": 4.544, "b": 9.369, "c": 13.796}, "sites": [["Sr", "2a", 0, 0, 0], ["Sr", "4i", 0, 0, 0.2996], ["Ag", "4h", 0, 0.2012, 0.5], ["Zn", "2d", 0.5, 0, 0.5], ["Zn", "8l", 0, 0.2863, 0.1294], ["Zn", "8l", 0, 0.3542, 0.3307]]}}, "notes_on_the_results": {"notes": ["No lower state came from starting with parallel spins."]}, "run_times": {"relaxation_and_ground_state": ["The learned potential PET-MAD, first guess at the structure, which DFT may not use (14 atoms): 11 s on 4 vCPUs (AMD EPYC).", "r²SCAN single point, 2 runs (14 atoms): 13 s (135 k-points, light settings) and 15 s (45 k-points, spin-polarised) on 4 vCPUs (AMD EPYC).", "r²SCAN single point, 3 runs (14 atoms): from 9 s (135 k-points, spin-polarised, light settings) to 11 s (324 k-points) on 16 vCPUs (AMD EPYC), summing to 30 s.", "r²SCAN relaxation, 2 runs (14 atoms): 19 s (324 k-points, 4 steps) and 21 s (135 k-points, 6 steps) on 16 vCPUs (AMD EPYC).", "r²SCAN single point with band energies (14 atoms, 144 k-points, bands at 135 k-points): 20 s on 16 vCPUs (AMD EPYC).", "Together these used 27 vCPU-minutes."]}}